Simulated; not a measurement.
{"formula": "Tl2MoO4", "space_group": "C2", "property": "band gap", "method": {"name": "HSE06, without phonons or spin–orbit coupling, but for the values that name the coupling", "program": "dft"}, "notes": ["HSE06's band edges were sought on its k-mesh, at points where the ground state's bands lie at or near their edges, and where its own levels pointed to a narrower gap. So a place that symmetry doesn't fix is usually taken from those bands, and is only rough.", "The change that spin–orbit coupling makes to the gap is from HSE06 made self-consistent with it.", "Coordinates of k are in the reciprocal axes of the conventional cell."], "values": {"band_gap_eV": 4.13, "gap_type": "indirect", "valence_top_at": "Γ", "conduction_bottom_at": "near k = (0.56, 0.02, 0.44)", "least_direct_gap_eV": 4.3, "least_direct_gap_at": "Γ", "band_gap_with_spin_orbit_eV": 3.94, "least_direct_gap_with_spin_orbit_eV": 4.15}, "structure": {"cell": {"a": 10.454, "b": 6.498, "c": 8.046, "beta": 91.41}, "sites": [["Tl", "2a", 0, 0, 0], ["Tl", "2b", 0, 0.0422, 0.5], ["Tl", "4c", 0.164, 0.4974, 0.8183], ["Mo", "4c", 0.1609, 0.5194, 0.3075], ["O", "4c", 0.0506, 0.726, 0.3024], ["O", "4c", 0.0841, 0.3152, 0.1973], ["O", "4c", 0.1981, 0.437, 0.5125], ["O", "4c", 0.1973, 0.0928, 0.7943]], "relaxed_in": "r²SCAN", "starting_structure": "a measured one from the Crystallography Open Database"}, "ground_state": {"method": "r²SCAN", "program": "dft", "energy_above_hull_meV_per_atom": 0, "band_gap_eV": 3.51, "band_gap_with_spin_orbit_eV": 3.33, "magnetic_order": "none"}, "notes_on_the_results": {"on_the_method": {"known_error": "In our tests on 35 oxides of early transition metals to which it gave over 4 eV, HSE06's gap was always wider than the measured one, mostly an edge of absorption, by 1.0 eV on average."}}, "run_times": {"this_property": ["HSE06 single point with band energies, 2 runs (14 atoms, 18 k-points): 23 s (bands at 2 k-points) and 29 s (bands at 6 k-points) on 16 vCPUs (AMD EPYC).", "HSE06+SOC single point with band energies (14 atoms, 18 k-points, bands at 2 k-points): 3.3 min on 16 vCPUs (AMD EPYC).", "Together these used 66 vCPU-minutes."]}}